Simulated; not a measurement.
{"series": "Core levels of the products of the adsorption of the hydrides of group 15 on bare C54-TiSi₂(001)", "what_changes": "the element", "about": "These values are gathered from the members' own records, and the series may have further members that aren't given here. A pair of members is compared in the methods that have both. The methods disagree on it if two put it in opposite orders, each by more than any stated margin, and it's otherwise too close to tell if one is within that margin. Signs are counted likewise. A percentage is null where the mean size is within the margin. Agreement between methods doesn't show that they're right.", "quantities": [{"quantity": "shift of the named atom's line from the free molecule's, in eV", "methods_and_checks": ["Plane-wave PAW DFT in VASP 6.6.1, as the difference of total energies with and without a core hole, corrected on a surface for the hole's periodic images. Each functional takes the same structure, which r²SCAN+rVV10 in our DFT code relaxed, mostly from a learned potential's proposal. Each element's binding energies are tied to one measured line, so the functionals' agreement on their size shows little, and it's their changes between members that test them. The runs have a frozen core, and on our test molecules r²SCAN's 2p shifts of Al, Si, P and S were on average 6 to 7% larger than all-electron PySCF's, by up to 0.6 eV, and some metals' were off by as large a share or more. A small shift whose initial- and final-state parts nearly cancel can be off by a larger one. A member with unlike atoms of an element gives the sort that its note names. Unless the quantity names an element, that atom can be of another element from one member to the next, as the one that binds comes first. Outside metals each face has its own zero, its vacuum level, so a change of binding energy between faces includes that of their potentials, and spectra wouldn't show it as it stands. Members can differ in their site and coverage, and their own records have the known errors."], "members": [{"member": "PH3", "note": "2p3/2 of P in PH2, bonded to 2 H, and to Si and Ti of the surface; counted from free PH3's P bonded to 3 H; its sort is unchecked against measurements", "r²SCAN": -3.47, "RPBE": -3.57, "PBEsol": -3.36}, {"member": "AsH3", "note": "3d5/2 of As in AsH2, bonded to 2 H, and to Si and Ti of the surface; counted from free AsH3's As bonded to 3 H; its sort is unchecked against measurements", "r²SCAN": -3.36, "RPBE": -3.44, "PBEsol": -3.25}], "agreement": {"margin": 0.1, "all methods": {"on_each_member's_sign": {"agree": 2, "disagree": 0}, "on_each_pair's_order": {"agree": 1, "disagree": 0}}, "RPBE against r²SCAN": {"on_each_member's_sign": {"agree": 2, "disagree": 0}, "on_each_pair's_order": {"agree": 1, "disagree": 0}, "mean_difference": -0.09, "mean_absolute_difference_as_percent_of_the_mean_size": 2.6, "mean_absolute_difference_in_changes_between_members_as_percent_of_their_mean_size": 18.2}, "PBEsol against r²SCAN": {"on_each_member's_sign": {"agree": 2, "disagree": 0}, "on_each_pair's_order": {"agree": 1, "disagree": 0}, "mean_difference": 0.11, "mean_absolute_difference_as_percent_of_the_mean_size": 3.2, "mean_absolute_difference_in_changes_between_members_as_percent_of_their_mean_size": 0.0}}}, {"quantity": "shift from the substrate's own line, of a surface atom that the species has changed, in eV", "methods_and_checks": ["Plane-wave PAW DFT in VASP 6.6.1, as the difference of total energies with and without a core hole, corrected on a surface for the hole's periodic images. Each functional takes the same structure, which r²SCAN+rVV10 in our DFT code relaxed, mostly from a learned potential's proposal. Each element's binding energies are tied to one measured line, so the functionals' agreement on their size shows little, and it's their changes between members that test them. The runs have a frozen core, and on our test molecules r²SCAN's 2p shifts of Al, Si, P and S were on average 6 to 7% larger than all-electron PySCF's, by up to 0.6 eV, and some metals' were off by as large a share or more. A small shift whose initial- and final-state parts nearly cancel can be off by a larger one. A member with unlike atoms of an element gives the sort that its note names. Unless the quantity names an element, that atom can be of another element from one member to the next, as the one that binds comes first. Outside metals each face has its own zero, its vacuum level, so a change of binding energy between faces includes that of their potentials, and spectra wouldn't show it as it stands. Members can differ in their site and coverage, and their own records have the known errors."], "members": [{"member": "PH3", "note": "2p3/2 of surface Ti bonded to H and 8 Si, and to P of the species; its sort is unchecked against measurements", "r²SCAN": 0.5, "RPBE": 0.46, "PBEsol": 0.45}, {"member": "AsH3", "note": "2p3/2 of surface Ti bonded to H and 8 Si, and to As of the species; its sort is unchecked against measurements", "r²SCAN": 0.58, "RPBE": 0.53, "PBEsol": 0.53}], "agreement": {"margin": 0.1, "all methods": {"on_each_member's_sign": {"agree": 2, "disagree": 0}, "on_each_pair's_order": {"agree": 0, "disagree": 0, "too_close_to_tell": 1}}, "RPBE against r²SCAN": {"on_each_member's_sign": {"agree": 2, "disagree": 0}, "on_each_pair's_order": {"agree": 0, "disagree": 0, "too_close_to_tell": 1}, "mean_difference": -0.045, "mean_absolute_difference_as_percent_of_the_mean_size": 8.3, "mean_absolute_difference_in_changes_between_members_as_percent_of_their_mean_size": null}, "PBEsol against r²SCAN": {"on_each_member's_sign": {"agree": 2, "disagree": 0}, "on_each_pair's_order": {"agree": 0, "disagree": 0, "too_close_to_tell": 1}, "mean_difference": -0.05, "mean_absolute_difference_as_percent_of_the_mean_size": 9.3, "mean_absolute_difference_in_changes_between_members_as_percent_of_their_mean_size": null}}}]}